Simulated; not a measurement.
{"formula": "TaVRuAl", "space_group": "F-43m", "property": "plasma frequency and Fermi velocity", "method": {"name": "r²SCAN", "program": "The DFT code and BoltzTraP2 26.3.1", "known_error": "In our tests on 28 metals, its plasma frequencies missed the measured ones by 13% in the median and were mostly too high, most of all in the magnets Fe and FeSn, at 1.7 and 2.6 times the measured."}, "notes": ["BoltzTraP2 interpolated the bands from 286 irreducible k-points. The sums over the Fermi surface are at 300 K, without spin–orbit coupling. The plasma frequency is Drude's, unscreened. All electrons are taken to have one mean free path λ, which isn't calculated. Correlations that make electrons heavier are left out.", "These are the figures of the magnetic order that is given, and can change much with that order.", "The remaining notes are on the crystal's structure and ground state.", "r²SCAN can give a metal moments that are too large, or that the real one lacks, and can choose the wrong order."], "caution": "Some of these results are doubtful; see the notes after them.", "values": {"plasma_frequency_eV": 0.42, "rms_fermi_velocity_1e5_m_per_s": 1.8, "resistivity_times_mean_free_path_1e-16_ohm_m2": 532, "spin_polarisation_of_current_percent": 2}, "structure": {"cell": {"a": 6.216}, "sites": [["Ta", "4a", 0, 0, 0], ["V", "4c", 0.25, 0.25, 0.25], ["Ru", "4d", 0.75, 0.75, 0.75], ["Al", "4b", 0.5, 0.5, 0.5]], "relaxed_in": "r²SCAN", "starting_structure": "a calculated one from the Alexandria database"}, "ground_state": {"method": "r²SCAN", "program": "dft", "energy_above_hull_meV_per_atom": 16, "magnetic_order": "ferromagnetic"}, "notes_on_the_results": {"notes": ["The mean plasma frequency is 0.30 eV for the majority spin and 0.29 eV for the minority spin, which add in squares. In these sums the two spins have 0.01 and 0.02 states per eV and atom, with root-mean-square velocities of 2.04 and 1.62 × 10⁵ m/s. With one relaxation time, the current's spin polarisation is 2%, in favour of the majority spin.", "In this method it has few carriers, whose number rests on a slight overlap of the bands, so these figures are only rough."]}, "run_times": {"this_property": ["r²SCAN single point with band energies, 5 runs (4 atoms, 15×15×15 k-mesh, spin-polarised): from 9 s (bands at 56 k-points) to 46 s (bands at 286 k-points) on 4 vCPUs, summing to 1.7 min.", "BoltzTraP2, band interpolation and Boltzmann transport, 3 runs (4 atoms, 5 bands): from 3 s (120 irreducible k-points) to 4 s (286 irreducible k-points) on 4 vCPUs (AMD EPYC), summing to 11 s.", "Together these used 7.5 vCPU-minutes."]}}